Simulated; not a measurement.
{"formula": "WN", "space_group": "P-6m2", "property": "core-level shift in X-ray photoemission", "of": {"line": "W 4f", "reference": "tungsten, in space group 229"}, "method": {"name": "r²SCAN without spin–orbit coupling, with a core electron lifted to the Fermi level on one atom in a supercell of 54 atoms, and the valence electrons relaxed (ΔSCF). Our own script subtracts the reference crystal's result", "program": "VASP 6.6.1", "known_error": "In our tests on 43 lines of metals it missed the measured shifts by 0.3 eV on average, and Pd's and Pt's in intermetallics were about 0.6 too high."}, "notes": ["A positive shift is a higher binding energy than the reference's. The initial-state part is from the level's depth in the ground state, and the screening part is positive where the hole is screened less well than in the reference. Satellites, vibrations and surfaces are left out.", "The level's depth is from the crystal's own cell, and the screening part from two runs of the supercell with the same settings, with the hole and without. There the hole's atom is a species of its own, and the others may have softer PAW files.", "The reference was calculated at its measured structure.", "The remaining notes are on the crystal's structure and ground state.", "A real form can lie above another if it is made at high pressure or temperature. DFT can also misrank two forms, as r²SCAN puts rutile above anatase, and hcp Co above bcc."], "structure": {"cell": {"a": 2.852, "c": 2.891}, "sites": [["W", "1a", 0, 0, 0], ["N", "1d", "1/3", "2/3", 0.5]], "relaxed_in": "r²SCAN", "starting_structure": "a calculated one from the Materials Project"}, "values": {"binding_energy_from_the_fermi_level_eV": 32.64, "binding_energy_shift_eV": 1.24, "initial_state_part_eV": 1.63, "screening_part_eV": -0.39, "counted_from": "the Fermi level", "reference_counted_from": "the Fermi level"}, "ground_state": {"method": "r²SCAN", "program": "our DFT code", "energy_above_hull_meV_per_atom": 326, "magnetic_order": "none"}, "notes_on_the_results": {"notes": ["The remaining notes are on the crystal's structure and ground state.", "The crystal lies 326 meV per atom above another structure of this formula, one from OQMD in space group Pm-3m."]}, "run_times": {"this_property": ["VASP, r²SCAN ground state with its core levels, 2 runs: 26 s (2 atoms, 23×23×23 k-mesh) and 26 s (1 atom, 24×24×24 k-mesh) on 16 vCPUs (AMD EPYC).", "VASP, r²SCAN ΔSCF core-level binding energy from a ground state and a core-hole run, 2 runs (4×4×4 k-mesh): 5.2 min (27 atoms) and 17 min (54 atoms) on 16 vCPUs.", "Together these used 6.3 vCPU-hours.", "Its runs, timed or not, include those on its reference."]}}